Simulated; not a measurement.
{"formula": "Ba2PtAu2", "space_group": "C2/m", "property": "Mössbauer parameters", "of": {"nucleus": "197Au"}, "method": {"name": "r²SCAN", "program": "dft", "known_error": "Those of linear gold(I) were 11 to 38% too small, and those of square-planar gold(III) up to 1.9 mm/s off, most of all where the measured one is near zero."}, "notes": ["Spin–orbit coupling is left out, which can move the gradients at and beside Pt and Au. In our tests it moved some heavy elements' by next to nothing, and Bi's in Bi₂Se₃ by over half.", "The line was fitted to shifts from −1.47 to +2.45 mm/s, so one outside that range may be further off."], "values": {"sites": {"Au1": {"isomer_shift_mm_per_s": null, "quadrupole_splitting_mm_per_s": 3.7, "Vzz_1e21_V_per_m2": 34.9, "asymmetry": 0.01, "Vzz_axis": "at 88° to its shortest bond (to Pt)"}, "Au2": {"isomer_shift_mm_per_s": null, "quadrupole_splitting_mm_per_s": -2.91, "Vzz_1e21_V_per_m2": -26.7, "asymmetry": 0.43, "Vzz_axis": "towards a neighbouring Pt"}}}, "structure": {"cell": {"a": 11.899, "b": 4.556, "c": 12.449, "beta": 117.62}, "sites": [["Ba", "4i", 0.0853, 0, 0.3872], ["Ba", "4i", 0.3041, 0, 0.8663], ["Pt", "4i", 0.426, 0, 0.1923], ["Au", "4i", 0.0398, 0, 0.9122], ["Au", "4i", 0.3665, 0, 0.3808]], "relaxed_in": "r²SCAN", "starting_structure": "a calculated one from the Alexandria database"}, "ground_state": {"method": "r²SCAN", "program": "dft", "energy_above_hull_meV_per_atom": 40, "magnetic_order": "none"}, "notes_on_the_results": {"notes": ["The parameters are for atoms at rest. Velocities are for the γ ray of 77.3 keV. The splitting has the sign of eQVzz, for the ground level's tabulated quadrupole moment Q of +547 mb (Stone, IAEA, INDC(NDS)-0833, 2021). A site's number counts its element's sites in the structure's order.", "At Au1 the isomer shift comes out as +5.41 mm/s.", "At Au2 the isomer shift comes out as +6.54 mm/s.", "By Löwdin's projections in the DFT code, Au1's d orbitals hold 9.71 electrons, and dxy + dx²−y² − (dxz + dyz)/2 − dz² is −0.01, with z along the axis of Vzz; Au2's d orbitals hold 9.73 electrons, and dxy + dx²−y² − (dxz + dyz)/2 − dz² is +0.03, with z along the axis of Vzz. These counts move charge from anions to cations, so they compare only between sites with like neighbours, and to about 0.03 electron. A positive imbalance makes Vzz more positive, but uneven p orbitals, which aren't counted, often outweigh it.", "The isomer shift is against a source in Pt, from the density at the nucleus by a straight line that is fitted to the measured shifts of 12 sites. It misses those by nearly a fifth of their range, so the shift isn't given as a value."]}, "run_times": {"this_property": ["r²SCAN single point with electric field gradients (10 atoms, 1,512 k-points): 54 s on 16 vCPUs (Intel Xeon).", "r²SCAN single point with electric field gradients on a coarser k-mesh as a check (10 atoms, 675 k-points): 3.8 min on 4 vCPUs (Intel Xeon).", "r²SCAN single point (10 atoms, 384 k-points): 27 s on 16 vCPUs (AMD EPYC).", "Together these used 37 vCPU-minutes."]}}